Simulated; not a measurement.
{"formula": "CuNi2(PO4)2", "space_group": "P-1", "property": "infrared spectrum", "method": {"name": "r²SCAN+U (U = 2.4 eV on Ni), from the harmonic vibrations at Γ and the Born charges, with those charges from Berry phases, and with the electronic permittivity in HSE06", "program": "dft", "known_error": "In our tests of r²SCAN on 200 measured infrared and Raman lines of 41 crystals, half of the frequencies were within 1.6% and nine in ten within 7%, soft ones worst, but no intensity was compared with a measurement; none of those tests was on a magnet."}, "notes": ["In our tests HSE06's electronic permittivity was 5% below the measured one in MnO, and 7 to 25% below PBEsol+U's in four oxides.", "By symmetry, the optical modes are 18Ag, seen in Raman spectra alone; and 18Au, seen in infrared spectra alone.", "Only a few kinds of bond are examined in naming a mode's motion, so it may also stretch others.", "The lines are at their harmonic, transverse frequencies. Stability away from Γ wasn't calculated. Intensities are areas, averaged over directions and for a mole of the formula as it's written. A relative one has the largest as 100, and is null where symmetry forbids the line. Only the main shares of the kinetic energy are given.", "The remaining notes are on the crystal's structure and ground state.", "r²SCAN binds monovalent Cu in oxides too weakly against divalent Cu and the metal, by about 0.1 eV for each Cu atom in our test against measurement. So it makes Cu₂O unstable against CuO and Cu, though the real one is stable.", "r²SCAN+U can choose the wrong magnetic order, or give one to a crystal that really has none."], "caution": "Some of these results are doubtful; see the notes after them.", "structure": {"cell": {"a": 4.76, "b": 5.305, "c": 6.377, "alpha": 72.22, "beta": 86.86, "gamma": 68.28}, "sites": [["Cu", "1a", 0, 0, 0], ["Ni", "2i", 0.2996, 0.2464, 0.3017], ["P", "2i", 0.3586, 0.3577, 0.7738], ["O", "2i", 0.1446, 0.6621, 0.6686], ["O", "2i", 0.2411, 0.2211, -0.0044], ["O", "2i", 0.3247, 0.6424, 0.1737], ["O", "2i", 0.3956, 0.1668, 0.6256]], "relaxed_in": "r²SCAN+U (U = 2.4 eV on Ni)", "starting_structure": "a calculated one from the Open Quantum Materials Database"}, "values": {"infrared_active_lines": 18, "strongest_line_cm-1": 974, "its_intensity_km_per_mol": 1835, "total_intensity_km_per_mol": 8167, "highest_polar_longitudinal_frequency_cm-1": 1187, "lines": [{"frequency_cm-1": 127, "symmetry": "Au", "relative_intensity": 1, "raman_active": false, "kinetic_energy": "Cu 73%"}, {"frequency_cm-1": 132, "symmetry": "Ag", "relative_intensity": null, "raman_active": true, "kinetic_energy": "Ni 52%, O 40%"}, {"frequency_cm-1": 149, "symmetry": "Ag", "relative_intensity": null, "raman_active": true, "kinetic_energy": "Ni 67%, O 24%"}, {"frequency_cm-1": 175, "symmetry": "Au", "relative_intensity": 3, "raman_active": false, "kinetic_energy": "O 58%, Cu 24%, Ni 17%"}, {"frequency_cm-1": 188, "symmetry": "Ag", "relative_intensity": null, "raman_active": true, "kinetic_energy": "O 64%, Ni 26%"}, {"frequency_cm-1": 204, "symmetry": "Ag", "relative_intensity": null, "raman_active": true, "kinetic_energy": "O 63%, Ni 25%"}, {"frequency_cm-1": 209, "symmetry": "Au", "relative_intensity": 1, "raman_active": false, "kinetic_energy": "Ni 42%, Cu 40%"}, {"frequency_cm-1": 210, "symmetry": "Ag", "relative_intensity": null, "raman_active": true, "kinetic_energy": "Ni 52%, O 42%"}, {"frequency_cm-1": 232, "symmetry": "Au", "relative_intensity": 9, "raman_active": false, "kinetic_energy": "Ni 52%, O 36%"}, {"frequency_cm-1": 252, "symmetry": "Au", "relative_intensity": 14, "raman_active": false, "kinetic_energy": "O 61%, Cu 18%, Ni 17%"}, {"frequency_cm-1": 265, "symmetry": "Au", "relative_intensity": 6, "raman_active": false, "kinetic_energy": "O 63%, Cu 26%"}, {"frequency_cm-1": 267, "symmetry": "Ag", "relative_intensity": null, "raman_active": true, "kinetic_energy": "O 63%, P 19%, Ni 18%"}, {"frequency_cm-1": 274, "symmetry": "Ag", "relative_intensity": null, "raman_active": true, "kinetic_energy": "O 56%, Ni 23%, P 21%", "motion": "shifts PO₄ groups"}, {"frequency_cm-1": 296, "symmetry": "Au", "relative_intensity": 17, "raman_active": false, "kinetic_energy": "O 46%, Ni 28%, Cu 20%"}, {"frequency_cm-1": 339, "symmetry": "Ag", "relative_intensity": null, "raman_active": true, "kinetic_energy": "O 67%, Ni 19%", "motion": "stretches Ni–O"}, {"frequency_cm-1": 361, "symmetry": "Au", "relative_intensity": 11, "raman_active": false, "kinetic_energy": "O 65%", "motion": "stretches Ni–O"}, {"frequency_cm-1": 404, "symmetry": "Au", "relative_intensity": 6, "raman_active": false, "kinetic_energy": "O 56%, Cu 22%, P 16%"}, {"frequency_cm-1": 412, "symmetry": "Au", "relative_intensity": 7, "raman_active": false, "kinetic_energy": "O 88%", "motion": "bends PO₄ groups"}, {"frequency_cm-1": 421, "symmetry": "Ag", "relative_intensity": null, "raman_active": true, "kinetic_energy": "O 78%", "motion": "turns PO₄ groups"}, {"frequency_cm-1": 431, "symmetry": "Ag", "relative_intensity": null, "raman_active": true, "kinetic_energy": "O 91%", "motion": "bends PO₄ groups"}, {"frequency_cm-1": 494, "symmetry": "Ag", "relative_intensity": null, "raman_active": true, "kinetic_energy": "O 96%", "motion": "bends PO₄ groups"}, {"frequency_cm-1": 526, "symmetry": "Au", "relative_intensity": 8, "raman_active": false, "kinetic_energy": "O 77%, P 21%", "motion": "bends PO₄ groups"}, {"frequency_cm-1": 550, "symmetry": "Au", "relative_intensity": 16, "raman_active": false, "kinetic_energy": "O 76%, P 20%", "motion": "bends PO₄ groups"}, {"frequency_cm-1": 565, "symmetry": "Ag", "relative_intensity": null, "raman_active": true, "kinetic_energy": "O 75%, P 24%", "motion": "bends PO₄ groups"}, {"frequency_cm-1": 607, "symmetry": "Ag", "relative_intensity": null, "raman_active": true, "kinetic_energy": "O 82%, P 17%", "motion": "bends PO₄ groups"}, {"frequency_cm-1": 616, "symmetry": "Au", "relative_intensity": 25, "raman_active": false, "kinetic_energy": "O 81%, P 17%", "motion": "bends PO₄ groups"}, {"frequency_cm-1": 629, "symmetry": "Au", "relative_intensity": 26, "raman_active": false, "kinetic_energy": "O 81%", "motion": "bends PO₄ groups"}, {"frequency_cm-1": 630, "symmetry": "Ag", "relative_intensity": null, "raman_active": true, "kinetic_energy": "O 83%, P 16%", "motion": "bends PO₄ groups"}, {"frequency_cm-1": 934, "symmetry": "Au", "relative_intensity": 22, "raman_active": false, "kinetic_energy": "O 90%", "motion": "stretches P–O"}, {"frequency_cm-1": 935, "symmetry": "Ag", "relative_intensity": null, "raman_active": true, "kinetic_energy": "O 86%", "motion": "stretches P–O"}, {"frequency_cm-1": 956, "symmetry": "Ag", "relative_intensity": null, "raman_active": true, "kinetic_energy": "O 69%, P 31%", "motion": "stretches P–O antisymmetrically"}, {"frequency_cm-1": 962, "symmetry": "Au", "relative_intensity": 89, "raman_active": false, "kinetic_energy": "O 69%, P 31%", "motion": "stretches P–O antisymmetrically"}, {"frequency_cm-1": 974, "symmetry": "Au", "relative_intensity": 100, "raman_active": false, "kinetic_energy": "O 62%, P 38%", "motion": "stretches P–O antisymmetrically"}, {"frequency_cm-1": 1027, "symmetry": "Ag", "relative_intensity": null, "raman_active": true, "kinetic_energy": "O 64%, P 36%", "motion": "stretches P–O antisymmetrically"}, {"frequency_cm-1": 1098, "symmetry": "Ag", "relative_intensity": null, "raman_active": true, "kinetic_energy": "O 59%, P 41%", "motion": "stretches P–O antisymmetrically"}, {"frequency_cm-1": 1106, "symmetry": "Au", "relative_intensity": 83, "raman_active": false, "kinetic_energy": "O 59%, P 41%", "motion": "stretches P–O antisymmetrically"}]}, "ground_state": {"method": "r²SCAN+U", "program": "dft", "energy_above_hull_meV_per_atom": 13, "magnetic_order": "antiferromagnetic"}, "notes_on_the_results": {"notes": ["The second strongest line, at 962 cm⁻¹, is 89% as strong as the strongest, so a small error could make them change places.", "The Born charges, as means over directions and each element's atoms, are 1.93 for Cu, 2.28 for Ni, 3.65 for P and −1.72 for O. A line's dipole needn't follow from the mean Born charges, since their principal values run from 1.09 to 2.47 for Cu and from −2.75 to −0.96 for O.", "The remaining notes are on the crystal's structure and ground state.", "The crystal lies 13 meV per atom above another structure of this formula, one from the Materials Project in space group P2_1/c.", "The crystal has moments on Cu, which has no U, and in our tests on such compounds the gap in r²SCAN+U was typically a third of HSE06's."]}, "run_times": {"this_property": ["r²SCAN+U finite-difference Γ-point phonons with their ground state (26 atoms, 60 k-points, spin-polarised): 27 min on 16 vCPUs (Intel Xeon).", "r²SCAN+U single point with Berry-phase polarisation, 40 runs (26 atoms, 108 k-points, spin-polarised): 52 s to 3.6 min each on 16 vCPUs, summing to 88 min.", "HSE06 single point (26 atoms, 24 k-points, spin-polarised): 62 s on 16 vCPUs (Intel Xeon).", "HSE06 DFPT permittivity and Born charges with their ground state (26 atoms, 24 k-points, further k-points of its own for the field's response, spin-polarised): 9.9 min on 32 vCPUs (Intel Xeon).", "Together these used 36 vCPU-hours."]}}